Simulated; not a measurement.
{"formula": "Pb2SiO4", "space_group": "P-1", "property": "spin–orbit splittings at the band edges", "method": {"name": "r²SCAN with spin–orbit coupling", "program": "dft", "known_error": "In our tests on 11 semiconductors with no atom heavier than tellurium, r²SCAN's split-off energies were typically 5% under the measured ones (in Carrier and Wei, arXiv:cond-mat/0403409), while its gaps are usually too narrow, and its spin splittings have had only one test against measurement (Sakano et al., arXiv:1205.3005)."}, "notes": ["The bands, and so the gap, were made self-consistent with spin–orbit coupling, with no atom moved.", "The crystal has an inversion, which with time reversal keeps every level twofold, so no band's spins are split.", "Coordinates of k are in the reciprocal axes of the conventional cell.", "The remaining notes are on the crystal's structure and ground state.", "The gap in r²SCAN is typically 20 to 30% too narrow, by our tests.", "With spin–orbit coupling a gap in r²SCAN is usually too narrow, so it needn't be nearer the real one than the gap without."], "structure": {"cell": {"a": 7.189, "b": 7.227, "c": 9.975, "alpha": 88.61, "beta": 77.73, "gamma": 63.57}, "sites": [["Pb", "2i", 0.1536, 0.2644, 0.1899], ["Pb", "2i", 0.2352, 0.0058, 0.5365], ["Pb", "2i", 0.2572, 0.4954, 0.4831], ["Pb", "2i", 0.3166, 0.2055, 0.8144], ["Si", "2i", 0.2237, 0.7414, 0.1566], ["Si", "2i", 0.3479, 0.6879, 0.8356], ["O", "2i", 0.0145, 0.7272, 0.2443], ["O", "2i", 0.0999, 0.3121, 0.4149], ["O", "2i", 0.2114, 0.773, 0.9943], ["O", "2i", 0.2122, 0.6222, 0.7526], ["O", "2i", 0.2636, 0.9198, 0.2225], ["O", "2i", 0.3992, 0.1911, 0.5872], ["O", "2i", 0.4152, 0.8559, 0.7582], ["O", "2i", 0.432, 0.5187, 0.1575]], "relaxed_in": "r²SCAN", "starting_structure": "a calculated one from the Materials Cloud three-dimensional crystals database, as copied in the data set Massive Atomic Diversity"}, "values": {"r²SCAN_gap_without_the_coupling_eV": 3.02, "r²SCAN_gap_with_the_coupling_eV": 2.89, "valence_top_at": "zone-boundary point k = (0.5, 0.5, 0.5)", "conduction_bottom_at": "zone-boundary point k = (0.5, 0.5, 0.5)", "valence_spin_splitting_meV": 0, "valence_spin_splitting_coefficient_α_eV_Å": 0, "conduction_spin_splitting_meV": 0, "conduction_spin_splitting_coefficient_α_eV_Å": 0}, "ground_state": {"method": "r²SCAN", "program": "dft", "energy_above_hull_meV_per_atom": 0, "magnetic_order": "none"}, "notes_on_the_results": {"notes": ["Without the coupling, neither edge is a threefold level that lies clear of the other bands, so no split-off energy is given."]}, "run_times": {"this_property": ["r²SCAN+SOC single point with band energies (28 atoms, 24 k-points, with a search for the band edges over many further k-points): 34 s on 16 vCPUs (AMD EPYC)."]}}